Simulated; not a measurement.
{"formula": "Pb3O4", "space_group": "P4_2/mbc", "property": "infrared spectrum", "method": {"name": "r²SCAN, from the harmonic vibrations at Γ and the Born charges", "program": "dft", "known_error": "In our tests of r²SCAN on 200 measured infrared and Raman lines of 41 crystals, half of the frequencies were within 1.6% and nine in ten within 7%, soft ones worst, but no intensity was compared with a measurement."}, "notes": ["By symmetry, the optical modes are 5A1g + 7B1g + 5B2g + 9Eg, seen in Raman spectra alone; 4A2u + 12Eu, seen in infrared spectra alone; and 3A1u + 7A2g + 5B1u + 3B2u, seen in neither.", "The lines are at their harmonic, transverse frequencies. Stability away from Γ wasn't calculated. Only some are described one by one, mostly the strongest. Intensities are areas, averaged over directions and for a mole of the formula as it's written. A relative one has the largest as 100, and is null where symmetry forbids the line. Brackets give the direction of the field that is absorbed. Only the main shares of the kinetic energy are given. A line with no motion named may still stretch bonds.", "The values leave out spin–orbit coupling.", "The remaining notes are on the crystal's structure and ground state.", "The gap in r²SCAN is typically 20 to 30% too narrow, by our tests."], "caution": "Some of these results are doubtful; see the notes after them.", "structure": {"cell": {"a": 8.904, "c": 6.628}, "sites": [["Pb", "4d", 0, 0.5, 0.25], ["Pb", "8h", 0.1453, 0.1642, 0], ["O", "8g", 0.329, 0.829, 0.25], ["O", "8h", 0.0946, 0.6341, 0]], "relaxed_in": "r²SCAN", "starting_structure": "a measured one from the Crystallography Open Database"}, "values": {"infrared_active_lines": 16, "strongest_line_cm-1": 351, "its_intensity_km_per_mol": 1352, "total_intensity_km_per_mol": 5468, "highest_polar_longitudinal_frequency_cm-1": 554, "lines": [{"frequency_cm-1": 33, "symmetry": "Eg", "relative_intensity": null, "raman_active": true, "kinetic_energy": "Pb 86%"}, {"frequency_cm-1": 271, "symmetry": "Eu (⊥ c)", "relative_intensity": 49, "raman_active": false, "kinetic_energy": "O 88%"}, {"frequency_cm-1": 308, "symmetry": "Eu (⊥ c)", "relative_intensity": 42, "raman_active": false, "kinetic_energy": "O 87%"}, {"frequency_cm-1": 351, "symmetry": "A2u (∥ c)", "relative_intensity": 100, "raman_active": false, "kinetic_energy": "O 91%", "motion": "stretches Pb–O"}, {"frequency_cm-1": 375, "symmetry": "Eu (⊥ c)", "relative_intensity": 18, "raman_active": false, "kinetic_energy": "O 99%", "motion": "stretches Pb–O"}, {"frequency_cm-1": 410, "symmetry": "Eu (⊥ c)", "relative_intensity": 91, "raman_active": false, "kinetic_energy": "O 93%", "motion": "stretches Pb–O"}, {"frequency_cm-1": 453, "symmetry": "A2u (∥ c)", "relative_intensity": 46, "raman_active": false, "kinetic_energy": "O 97%", "motion": "stretches Pb–O"}, {"frequency_cm-1": 506, "symmetry": "Eu (⊥ c)", "relative_intensity": 14, "raman_active": false, "kinetic_energy": "O 94%", "motion": "stretches Pb–O"}, {"frequency_cm-1": 519, "symmetry": "Eu (⊥ c)", "relative_intensity": 15, "raman_active": false, "kinetic_energy": "O 98%", "motion": "stretches Pb–O"}, {"frequency_cm-1": 561, "symmetry": "A2g", "relative_intensity": null, "raman_active": false, "kinetic_energy": "O 97%", "motion": "stretches Pb–O"}], "all_absorbing_lines_cm-1": [54, 56, 71, 84, 111, 122, 150, 202, 271, 308, 351, 375, 410, 453, 506, 519], "their_relative_intensities": [1, 4, 1, 1, 0, 8, 13, 0, 49, 42, 100, 18, 91, 46, 14, 15]}, "measured": ["The measured highest Raman-active phonon that isn't an LO mode is 548 cm⁻¹, at room temperature, by Raman spectroscopy (Li et al., Materials, 2024).", "A measured frequency includes anharmonicity, which a harmonic one leaves out, and a mode that the measurement doesn't see can lie higher."], "ground_state": {"method": "r²SCAN", "program": "dft", "energy_above_hull_meV_per_atom": 0, "magnetic_order": "none"}, "notes_on_the_results": {"notes": ["The second strongest line, at 410 cm⁻¹, is 91% as strong as the strongest, so a small error could make them change places.", "The Born charges, as means over directions and each element's atoms, are 3.26 for Pb and −2.44 for O."]}, "run_times": {"this_property": ["r²SCAN DFPT Γ-point phonons, permittivity and Born charges with their ground state (28 atoms, 36 k-points, 288-point k-mesh for the field's response in a reduced basis): 14 min on 16 vCPUs (AMD EPYC)."]}}